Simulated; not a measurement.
{"formula": "BaPdIn3", "space_group": "I4mm", "property": "orbital make-up of the electronic states", "method": {"name": "r²SCAN, with Löwdin's projections of the states", "program": "our DFT code", "known_error": "In our tests on 61 crystals, our DFT code and VASP agreed within 0.05 eV on a centre and 1 point on a share nine times in ten, but another choice of orbitals often changes a share by 10 to 60% of itself, and typically moves a centre by 0.1 eV, or by 0.3 for an early metal's d and 0.7 for a metal's p."}, "notes": ["Our DFT code projects the states on free atoms' orbitals, made orthogonal by Löwdin's method, and our own script averages over energy, so counts and shares are approximate.", "A shell's centre is the mean energy of the middle 80% of its filled states, over all its element's atoms, and its marks are the means around their 10% and 90% points. Its count includes its share of the bonds, so a formally empty shell has one too.", "Energies are from the Fermi level, and states are counted down to −12 eV, or −17 for Ba 5p, In 5s and In 5p. A shell may have gaps between its marks, so its centre is a mean and needn't be a level. Weight in a distant band can pull a mark far out, and the centre too.", "Densities of states are of both spins, and are converged to about 5%, except beside narrow peaks and in dips. Those at the Fermi level are averaged over about 0.1 eV, so beside a steep edge they take in its tail.", "The rest of the states lies in shells that aren't named, such as most elements' outer s, or in no orbital, as between the atoms. Most metals' empty p shells aren't projected on, so their neighbours' counts and shares take in part of that weight.", "The empty d shell of Ba is projected on for the shares, and not for the counts.", "The d shell of Ba is wide enough to take in part of the neighbours' states, so its weight at the Fermi level can be too high.", "These states are calculated without spin–orbit coupling, which would split Ba 5p and In 5p."], "structure": {"cell": {"a": 4.814, "c": 11.722}, "sites": [["Ba", "2a", 0, 0, 0], ["Pd", "2a", 0, 0, 0.3687], ["In", "2a", 0, 0, 0.5989], ["In", "4b", 0, 0.5, 0.2582]], "relaxed_in": "r²SCAN", "starting_structure": "a calculated one from the Open Quantum Materials Database"}, "values": {"filled_shells": {"Ba 5p": {"electrons_per_atom": 6.0, "centre_eV": -13.64, "lower_mark_eV": -13.8, "upper_mark_eV": -13.2}, "Pd 4d": {"electrons_per_atom": 9.4, "centre_eV": -2.85, "lower_mark_eV": -3.8, "upper_mark_eV": -1.9}, "In 5s": {"electrons_per_atom": 1.2, "centre_eV": -5.26, "lower_mark_eV": -7.8, "upper_mark_eV": -1.6}, "In 5p": {"electrons_per_atom": 2.2, "centre_eV": -2.43, "lower_mark_eV": -7.1, "upper_mark_eV": -0.3}}, "states_at_the_fermi_level_per_eV_per_atom": 0.49, "mean_states_per_eV_per_atom_in_ranges_from_the_fermi_level": {"−1.5 to 0 eV": 0.56, "−0.3 to 0 eV": 0.51, "0 to 0.3 eV": 0.46, "0 to 1.5 eV": 0.38}, "shares_at_the_fermi_level_percent": {"In 5p": 55, "Ba 5d": 23, "Pd 4d": 10, "In 5s": 8, "the rest": 5}, "states_at_the_fermi_level_per_eV_per_atom_of_its_element": {"Ba 5d": 0.56, "Pd 4d": 0.23, "In 5s": 0.063, "In 5p": 0.44}}, "ground_state": {"method": "r²SCAN", "program": "our DFT code", "energy_above_hull_meV_per_atom": 8, "magnetic_order": "none"}, "notes_on_the_results": {"notes": ["Within 1.5 eV of the Fermi level the density of states, per eV and atom and averaged over about 0.1 eV, is highest (0.70) at −0.45 eV. Within 1.5 eV of the Fermi level it is lowest (0.29) at the upper end of that range.", "The remaining notes are on the crystal's structure and ground state.", "Another structure of this formula, one from Alexandria in space group Cmcm, lies 7 meV per atom below the crystal."]}, "run_times": {"this_property": ["Our DFT code, r²SCAN single point with density of states, 2 runs (5 atoms, 8×8×8 k-mesh, 15×15×15 k-mesh for the density of states): 58 to 64 s each on 4 vCPUs (AMD EPYC).", "Of these, the runs added for the analysis of the shells (methods run: r²SCAN) used 3.9 vCPU-minutes.", "Of these, the runs added for the analysis of the Fermi level (methods run: r²SCAN) used 4.3 vCPU-minutes.", "A calculation may also rest on runs that weren't added for it."]}}